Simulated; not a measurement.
{"formula": "MoSe2", "space_group": "P6_3/mmc", "property": "the elastic constants, and the bulk, shear and Young's moduli, in a hybrid", "method": {"name": "small strains in a hybrid, starting from the crystal as relaxed in PBE0", "program": "dft", "run_in": "PBE0", "as_run": ["The DFT code strained the relaxed crystal in PBE0. Its stresses are corrected for a coarse k-mesh by runs of r²SCAN."], "by_quantity": ["bulk modulus: PBE0, Hill's mean"], "in_general": "The crystal is strained slightly along each independent direction, in the hybrid that relaxed it and its own magnetic order. Each cell's atoms are relaxed on a coarse k-mesh, and r²SCAN's change of stress on a fine one corrects for that, except in a magnetic or correlated insulator, or where a strain nearly closes r²SCAN's gap. The moduli are Hill's means at 0 K. The DFT code relaxes the crystal and each strained cell's atoms, and gives the stresses. Our own scripts combine them and fit the constants."}, "notes": ["The DFT code strained the relaxed crystal in PBE0. Its stresses are corrected for a coarse k-mesh by runs of r²SCAN."], "caution": "Some of these results are doubtful; see the notes after them.", "values": {"bulk_modulus_in_GPa": 26, "shear_modulus_in_GPa": 19, "Young's_modulus_in_GPa": 46}, "structure": {"cell": {"a": 3.28, "c": 14.578}, "sites": [["Mo", "2c", "1/3", "2/3", 0.25], ["Se", "4f", "1/3", "2/3", 0.6367]], "relaxed_in": "PBE0", "starting_structure": "a calculated one from the Materials Project"}, "notes_on_the_results": {"notes": ["Elastic constants in GPa (atoms relaxed under strains of about 1%, x along a and y in the plane of a and b): C₁₁ = 175, C₁₂ = 40.7, C₁₃ = 1.2, C₃₃ = 3.3, C₄₄ = 2.0.", "A polycrystal, by Hill's mean: bulk modulus 26.0 GPa, shear modulus 19.2 GPa, Young's modulus 46.2 GPa, Poisson's ratio 0.20. The crystal is so anisotropic that the mean is only a rough guide, since Reuss's and Voigt's bounds put the bulk modulus between 3.3 and 48.8 GPa and the shear modulus between 3.5 and 34.9 GPa.", "Held at the hybrid's lattice and not its own, and with its atoms relaxed, r²SCAN gives a bulk modulus of 25.7 GPa and a shear modulus of 18.4 GPa."]}, "run_times": {"this_calculation": ["r²SCAN relaxation in a fixed cell for the elastic constants, 5 runs (6 atoms, 162 k-points): from 16 s (3 steps) to 61 s (4 steps) on 4 vCPUs (AMD EPYC), summing to 3.2 min.", "PBE0 relaxation in a fixed cell for the elastic constants, 4 runs (6 atoms, 72 k-points, 3 steps): 35 s to 1.9 min each on 16 vCPUs (AMD EPYC), summing to 5.0 min.", "r²SCAN single point for the elastic constants, 8 runs (6 atoms): from 5 s (72 k-points) to 10 s (162 k-points) on 4 vCPUs, summing to 56 s.", "Together these used 97 vCPU-minutes."]}}